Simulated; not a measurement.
{"formula": "K4CePr3S8", "space_group": "R-3m", "property": "band gap", "method": {"name": "HSE06, without phonons or spin–orbit coupling", "program": "our DFT code", "known_error": "We have no test on such magnets, and in our tests on 44 magnetic insulators of 3d metals HSE06 missed the measured gap by 0.7 eV on average."}, "notes": ["Whether the gap is direct is left open, since the calculated cell is nearly 4 copies of a smaller one, whose bands it folds together.", "Real 4f levels can lie within the gap, and absorb light below it.", "The remaining notes are on the crystal's structure and ground state.", "Pr is calculated as trivalent, with its 4f electrons held in the core, so their moment and levels are left out. Its PAW file is pslibrary's, regenerated with an added f projector that was set by agreement with VASP.", "r²SCAN leaves the 4f electron of trivalent Ce at the Fermi level, which can make an insulator a metal. A partly filled 4f shell has several states in r²SCAN, and a calculation can end in one that is up to 0.1 eV per atom above the lowest.", "r²SCAN+rVV10 can choose the wrong magnetic order, or give one to a crystal that really has none."], "structure": {"cell": {"a": 8.418, "c": 21.857}, "sites": [["K", "3a", 0, 0, 0], ["K", "9e", 0.5, 0, 0], ["Ce", "3b", 0, 0, 0.5], ["Pr", "9d", 0.5, 0, 0.5], ["S", "6c", 0, 0, 0.2376], ["S", "18h", 0.1663, 0.8337, 0.5706]], "relaxed_in": "r²SCAN+rVV10", "starting_structure": "a calculated one from the Alexandria database"}, "values": {"band_gap_eV": 2.87, "gap_type": null, "least_direct_gap_eV": null}, "ground_state": {"method": "r²SCAN+rVV10", "program": "our DFT code", "energy_above_hull_meV_per_atom": 0, "band_gap_eV": 0.69, "magnetic_order_without_the_4f_moments_of_Pr": "ferromagnetic"}, "notes_on_the_results": {"notes": ["The remaining notes are on the crystal's structure and ground state.", "The spins lie 8.4 Å or more apart and hardly couple, so they would be paramagnetic at all but the lowest temperatures."]}, "run_times": {"this_property": ["Our DFT code, HSE06 single point with band energies (16 atoms, 16 k-points, bands at 3 k-points, spin-polarised): 3.4 min on 16 vCPUs (Intel Xeon)."]}}